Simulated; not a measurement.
{"formula": "U(PO4)F", "space_group": "Pnma", "property": "effective masses", "method": {"name": "r²SCAN+U without spin–orbit coupling or phonons, as the bare bands' conductivity masses, averaged over each edge's carriers at 300 K", "program": "The DFT code and BoltzTraP2 26.3.1"}, "notes": ["A carrier's mass is the harmonic mean over directions.", "The distance to the next band is the least at one k-point, among the states within 0.1 eV of the edge.", "The moments are held in their order, which a real crystal may have lost at 300 K. Another order, even of nearly the same energy, can halve or double a heavy mass.", "Values are capped at 50 mₑ. A heavier mass is only rough, and the interpolation's noise can make it far too light.", "These masses can depend strongly on the U, and with the same U two codes differed by a quarter in one of our tests. Real carriers in such a crystal may hop as small polarons, which are left out.", "In reality an actinide's 5f bands are much changed by spin–orbit coupling and by correlation, which are left out, so the figures for any edge that is made of them are only a rough guide.", "Coordinates of k are in the reciprocal axes of the conventional cell.", "The remaining notes are on the crystal's structure and ground state.", "The ground state's moments on uranium are the spins alone, without the orbital moments that spin–orbit coupling brings. The real moments on uranium, and their order, may be quite different, or they may vanish.", "In our tests on UO₂, CeO₂ and CeF₃, the gap in r²SCAN+U was about 1 to 3 eV too narrow (against the measured gaps in Chen and Kaltsoyannis, J. Phys. Chem. C 126, 11426, 2022; Lukens et al., Chemical Science, 2023; and Itoh et al., Journal of Luminescence, 2009).", "With spin–orbit coupling a gap in r²SCAN+U is usually too narrow, so it needn't be nearer the real one than the gap without.", "r²SCAN+U can choose the wrong magnetic order, or give one to a crystal that really has none."], "caution": "Some of these results are doubtful; see the notes after them.", "structure": {"cell": {"a": 8.675, "b": 6.993, "c": 6.399}, "sites": [["U", "4c", 0.0542, 0.25, 0.1454], ["P", "4c", 0.4023, 0.25, 0.8216], ["O", "4c", 0.0133, 0.25, 0.4954], ["O", "4c", 0.2353, 0.25, 0.893], ["O", "8d", 0.0655, 0.5773, 0.174], ["F", "4c", 0.2952, 0.25, 0.307]], "relaxed_in": "r²SCAN+U (U = 1 eV on uranium)", "starting_structure": "a calculated one from the Open Quantum Materials Database"}, "values": {"electron_mass_mₑ": "over 50", "electron_masses_by_direction_mₑ": {"along b": 41, "along a": 47, "along c": "over 50"}, "electron_density_of_states_mass_mₑ": 24, "effective_density_of_conduction_states_at_300_K_per_cm3": 2.9e+21, "conduction_bottom_at": "zone-boundary point k = (0, 0.5, 0)", "distance_to_the_next_conduction_band_of_its_spin_eV": 0.0, "hole_mass_mₑ": 27, "hole_masses_by_direction_mₑ": {"along b": 18, "along a": 19, "along c": "over 50"}, "hole_density_of_states_mass_mₑ": 16, "effective_density_of_valence_states_at_300_K_per_cm3": 1.6e+21, "valence_top_at": "zone-boundary point k = (0, 0.5, 0.5)", "distance_to_the_next_valence_band_of_its_spin_eV": 0.0}, "ground_state": {"method": "r²SCAN+U", "program": "dft", "energy_above_hull_meV_per_atom": 0, "magnetic_order": "antiferromagnetic"}, "notes_on_the_results": {"notes": ["The conduction band comes within 0.02 eV of its bottom at the zone-boundary point k = (0, 0.5, 0.5) too.", "Electrons, whose edge lies at the zone-boundary point k = (0, 0.5, 0): 41.0 mₑ along b, 47.3 along a and 280 along c, with a harmonic mean of 61. Their band comes within 0.02 eV of that edge at the zone-boundary point k = (0, 0.5, 0.5), where the gap counts as direct. Their density-of-states mass, with all bands and valleys, is 23.6 mₑ. At the edge's own wavevector, the next band of its spin lies 0.07 eV higher. Among the states within 0.1 eV of the edge, that vertical distance falls to zero.", "Holes, whose edge lies at the zone-boundary point k = (0, 0.5, 0.5): 18.2 mₑ along b, 18.8 along a and 410 along c, with a harmonic mean of 27.2. Their density-of-states mass, with all bands and valleys, is 16.0 mₑ. At the edge's own wavevector, the next band of its spin lies 0.09 eV lower. Among the states within 0.1 eV of the edge, that vertical distance falls to zero.", "The gap of these bands, 1.84 eV, is well under HSE06's, 3.36, so their edges may be other states than the real ones, or have other shapes.", "The remaining notes are on the crystal's structure and ground state.", "An order of the f orbitals shifts atoms by up to 0.05 Å, which is averaged out in the structure that is given."], "on_the_method": {"known_error": "We have no test on magnets or on bands as narrow as its electrons' and holes', whose masses depend strongly on the functional and the U, and whose real carriers often hop as small polarons."}}, "run_times": {"this_property": ["r²SCAN+U single point with band energies, 4 runs (28 atoms, 96 k-points, spin-polarised): from 5.2 min (bands at 46 k-points) to 11 min (bands at 320 k-points) on 16 vCPUs (Intel Xeon), summing to 31 min.", "BoltzTraP2, band interpolation and Boltzmann transport (28 atoms, 20 bands, 109 irreducible k-points): 5 s on 4 vCPUs (AMD EPYC).", "Together these used 8.3 vCPU-hours."]}}